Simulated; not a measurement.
{"formula": "HoPo", "space_group": "Fm-3m", "property": "optical response and colour of a metal", "method": {"name": "r²SCAN+rVV10", "program": "our DFT code", "known_error": "In our tests on 21 metals, its reflectance near 633 nm missed the measured one by 4 percentage points in the median, but by 19 to 28 in copper, TiN and AuAl₂, and in an earlier test by 38 in VN."}, "notes": ["The spectrum is that of independent particles, without local fields or spin–orbit coupling. The free electrons' damping isn't calculated, but taken as 0.1 eV. The transitions between bands are smeared by 0.1 eV, and their lifetimes, which would smooth peaks and dips, are left out.", "A reflectance is a flat surface's at normal incidence, and the colour is that of its mirror reflection in daylight. They and ε are means over polarisations. The film is free-standing and has that mean ε, and the sunlight is AM1.5G. The sphere is far smaller than the wavelength, and a value for a range is a mean over photon energy. The dip is the lowest clear local minimum from 390 to 750 nm, and its place is only rough.", "The 4f electrons of Ho are held in the core, so every transition from or to them is missing.", "The lowest plasmon is taken as the first energy at which ε₁ rises through zero with an ε₂ under 2, or under 5 if that zero is sharp. The strongest peak of energy loss can lie far higher. Over 8 eV ε₁ often grazes zero, so the plasmon can be many eV wide, and another zero could have counted. Its energy hasn't been tested against measurement.", "The remaining notes are on the crystal's structure and ground state.", "A real form can lie above another if it is made at high pressure or temperature. DFT can also misrank two forms, as r²SCAN puts rutile above anatase, and hcp Co above bcc.", "One compound that might be among its lowest competing phases, Ho₈Po₃ (structure by analogy, space group C2/m, with 44 atoms in its primitive cell), went uncalculated, so the energy above the hull may be too low.", "Nearly all the compounds of Po from which the hull is built are copies of like elements' compounds, so a missing competing phase is likelier than usual.", "Ho is calculated as trivalent, with its 4f electrons held in the core, so their moment and levels are left out. Its PAW file is pslibrary's, regenerated with an added f projector that was set by agreement with VASP.", "The ground state's values with spin–orbit coupling are our DFT code's without it, plus the changes that VASP finds in r²SCAN, since our DFT code can't add it with our PAW files that hold 4f electrons in the core."], "structure": {"cell": {"a": 6.242}, "sites": [["Ho", "4a", 0, 0, 0], ["Po", "4b", 0.5, 0.5, 0.5]], "relaxed_in": "r²SCAN+rVV10", "starting_structure": "a measured one from the Crystallography Open Database"}, "values": {"unscreened_plasma_energy_of_free_electrons_eV": 5.59, "lowest_plasmon_eV": 13.58, "interband_onset_eV": null, "reflectance_percent": {"450 nm": 21, "550 nm": 21, "633 nm": 40, "650 nm": 43}, "permittivity_at_633_nm": {"ε1": -1.7, "ε2": 4.3}, "dip_in_reflectance": {"wavelength_nm": 510, "reflectance_percent": 14}, "interband_ε2": {"0.5 eV": 12, "0.75 eV": 6.1, "1 eV": 4.8, "1.25 eV": 4.3, "1.5 eV": 4.7, "2 eV": 3.7, "3 eV": 4.7, "5 eV": 12}, "plasmonic_quality_−ε1/ε2_at_633_nm": 0.4, "colour_CIELAB": {"L*": 56, "a*": 22, "b*": 8, "C*": 23}, "sunlight_absorbed_by_an_opaque_piece_percent": 46, "daylight_through_a_10_nm_film_percent": 71, "absorption_of_a_small_sphere_in_water_um2_per_um3": {"400 to 700 nm": 24, "700 to 1350 nm": 15}, "mean_interband_ε2_from_800_to_2500_nm": 5.7}, "ground_state": {"method": "r²SCAN+rVV10", "program": "our DFT code", "energy_above_hull_meV_per_atom": 81, "magnetic_order_without_4f_moments": "none"}, "notes_on_the_results": {"notes": ["The mean ε₁ first rises through zero at 2.18 eV, but with an ε₂ of 3.4 that is too damped to count as a plasmon. With such a loss a zero counts only if its width is under a fifth of its energy, and this one's width is 0.85 eV. The lowest zero that is sharp, or has little loss, is the plasmon at 13.58 eV.", "Up to 8 eV, the mean ε₂ of the transitions between bands has a local peak of 12 at 5.1 eV. It is already over 1 at 0.3 eV, the lowest energy that is looked at, so no onset is given. A clear window, in which it stays under 1 just above the plasmon, is looked for only where the plasmon lies under 5 eV.", "Between 0.5 and 5 eV, a small sphere of it in water absorbs with its most prominent peak at 1.93 eV, where its cross-section for each volume is 42 μm² per μm³ and ε is −1.9 + 4.4i. The sphere's plasmon needs ε₁ near −3.5 and a small ε₂.", "The remaining notes are on the crystal's structure and ground state.", "The crystal lies 81 meV per atom above another structure of this formula, one built by analogy with a form of YTe, in space group P-6m2."]}, "run_times": {"this_property": ["Our DFT code, r²SCAN+rVV10 single point with independent-particle optics (2 atoms, 1,024 k-points, 23 empty bands): 24 s on 4 vCPUs (AMD EPYC)."]}}